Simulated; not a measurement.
{"formula": "Cs2SeO4", "space_group": "Pnma", "property": "effective masses", "method": {"name": "r²SCAN without spin–orbit coupling or phonons, as the bare bands' conductivity masses, averaged over each edge's carriers at 300 K", "program": "The DFT code and BoltzTraP2 26.3.1", "known_error": "We have no test on bands as narrow as its holes', whose masses depend strongly on the functional, and whose real carriers often hop as small polarons, while in our tests the electrons' masses of 12 semiconductors were 8% off HSE06's."}, "notes": ["A carrier's mass is the harmonic mean over directions.", "The distance to the next band is the least at one k-point, among the states within 0.1 eV of the edge.", "Values are capped at 50 mₑ. A heavier mass is only rough, and the interpolation's noise can make it far too light.", "Coordinates of k are in the reciprocal axes of the conventional cell.", "The remaining notes are on the crystal's structure and ground state.", "The gap in r²SCAN is typically 20 to 30% too narrow, by our tests."], "caution": "The crystal's structure or ground state is in some doubt; see the notes after the results.", "structure": {"cell": {"a": 8.415, "b": 6.436, "c": 11.296}, "sites": [["Cs", "4c", 0.0114, 0.25, 0.2028], ["Cs", "4c", 0.3264, 0.25, 0.9094], ["Se", "4c", 0.2649, 0.25, 0.5808], ["O", "4c", 0.2011, 0.25, 0.4422], ["O", "4c", 0.4605, 0.25, 0.5858], ["O", "8d", 0.1955, 0.0405, 0.6477]], "relaxed_in": "r²SCAN", "starting_structure": "a measured one from the Crystallography Open Database"}, "values": {"electron_mass_mₑ": 0.54, "electron_masses_by_direction_mₑ": {"along a": 0.51, "along c": 0.54, "along b": 0.55}, "electron_density_of_states_mass_mₑ": 0.52, "effective_density_of_conduction_states_at_300_K_per_cm3": 9.5e+18, "conduction_bottom_at": "Γ", "distance_to_the_next_conduction_band_eV": 0.73, "hole_mass_mₑ": 13, "hole_masses_by_direction_mₑ": {"along a": 6.1, "along b": 19, "along c": "over 50"}, "hole_density_of_states_mass_mₑ": 16, "effective_density_of_valence_states_at_300_K_per_cm3": 1.6e+21, "valence_top_at": "near k = (0, 0.23, 0)", "distance_to_the_next_valence_band_eV": 0.0}, "ground_state": {"method": "r²SCAN", "program": "dft", "energy_above_hull_meV_per_atom": 0, "magnetic_order": "none"}, "notes_on_the_results": {"notes": ["The valence band comes within 0.02 eV of its top at Γ too.", "Holes, whose edge lies at a point near k = (0, 0.23, 0): 6.10 mₑ along a, 19.0 along b and 65 along c, with a harmonic mean of 12.9. Their band comes within 0.02 eV of that edge at Γ, where the gap counts as direct. Their density-of-states mass, with all bands and valleys, is 16.2 mₑ. At the edge's own wavevector, the next band lies 0.02 eV lower. Among the states within 0.1 eV of the edge, that vertical distance falls to zero.", "The remaining notes are on the crystal's structure and ground state.", "Learned potentials relaxed some other structures of this formula and put them higher, and DFT didn't calculate them, so one may still be lower."]}, "run_times": {"this_property": ["r²SCAN single point with band energies, 5 runs (28 atoms, 18 k-points): from 17 s (bands at 24 k-points) to 65 s (bands at 320 k-points) on 16 vCPUs (AMD EPYC), summing to 3.4 min.", "r²SCAN single point with band energies (28 atoms, 18 k-points, bands at 1 k-point): 18 s on 4 vCPUs (AMD EPYC).", "BoltzTraP2, band interpolation and Boltzmann transport (28 atoms, 14 bands, 263 irreducible k-points): 4 s on 4 vCPUs (Intel Xeon).", "Together these used 56 vCPU-minutes."]}}